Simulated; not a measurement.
{"formula": "LiSr3Be3(BO3)3F4", "space_group": "R3m", "property": "phonon spectrum", "method": {"name": "harmonic phonons by finite displacements in r²SCAN", "program": "The DFT code for the forces and phonopy 4.13 for the dynamical matrices, with our own scripts for the force constants, their interpolation and the sums", "known_error": "In our tests of r²SCAN on insulators without moments, the highest optical frequency at Γ, without any longitudinal shift, was typically 1.3% from the measured one (91 crystals) and the entropy at 298 K 1.2% (62), with nine in ten within about 6 and 4%, but one soft polar mode was 30% too low. Those tests had phonopy's usual interpolation, and not this one, which hasn't been tested against measurement. It's least sure for the softest sound waves, which it can make too stiff or too soft, and so for the displacements, above all in layers, chains or molecules."}, "notes": ["The force constants are from frozen waves at 4 distinct wavevectors, on a superlattice that is at least 13 Å across.", "The LO–TO splitting is from Born charges and ε∞ found by perturbation theory with r²SCAN.", "The optical frequencies at Γ are without the shift of the longitudinal modes.", "The sums over the modes are given whether or not the crystal survives to each temperature, and leave out anharmonicity and thermal expansion.", "An instability between the calculated wavevectors could be missed, as could a weak one to a uniform strain.", "The Debye temperature is that of a Debye spectrum with the same mean frequency, and can lie far from the usual one, which rests on the sound waves.", "Wavevectors q are in the reciprocal axes of the conventional cell. After ≡ comes the shortest equivalent one.", "The remaining notes are on the crystal's structure and ground state.", "The gap in r²SCAN is typically 20 to 30% too narrow, by our tests."], "structure": {"cell": {"a": 10.45, "c": 8.321}, "sites": [["Li", "3a", 0, 0, -0.0008], ["Sr", "9b", 0.1329, 0.8671, 0.7229], ["Be", "9b", 0.2427, 0.7573, 0.0248], ["B", "9b", 0.1569, 0.8431, 0.2509], ["O", "9b", 0.2315, 0.7685, 0.2139], ["O", "18c", 0.0066, 0.2449, 0.2705], ["F", "3a", 0, 0, 0.3261], ["F", "9b", 0.2449, 0.7551, 0.562]], "relaxed_in": "r²SCAN", "starting_structure": "a calculated one from the Materials Cloud three-dimensional crystals database, as copied in the data set Massive Atomic Diversity"}, "values": {"has_imaginary_modes": false, "highest_frequency_cm-1": 1386, "optical_frequencies_at_gamma_cm-1": [51, 99, 99, 117, 117, 118, 140, 140, 155, 155, 158, 161, 178, 202, 206, 206, 221, 221, 221, 225, 247, 247, 269, 269, 305, 305, 322, 322, 331, 373, 390, 402, 402, 429, 469, 485, 485, 499, 499, 508, 560, 572, 572, 611, 611, 684, 684, 729, 758, 758, 780, 780, 834, 853, 862, 862, 867, 991, 1031, 1031, 1267, 1267, 1274, 1308, 1343, 1343], "highest_longitudinal_frequency_at_gamma_cm-1": 1386, "frequencies_at_zone_boundary_cm-1": {"q = (1/2, 0, 1/2)": [52, 59, 64, 90, 106, 114, 117, 126, 133, 136, 144, 156, 167, 176, 179, 185, 192, 192, 208, 210, 220, 228, 239, 240, 246, 259, 262, 297, 305, 330, 341, 344, 357, 358, 408, 414, 431, 464, 471, 479, 499, 510, 537, 557, 563, 575, 611, 632, 672, 688, 738, 753, 755, 784, 806, 846, 863, 865, 867, 871, 997, 1031, 1036, 1273, 1281, 1297, 1307, 1355, 1356], "q = (0, 1/2, 1) ≡ (1/2, 1/2, 0)": [66, 82, 87, 100, 110, 113, 113, 122, 136, 141, 150, 152, 163, 165, 169, 183, 192, 194, 207, 211, 226, 228, 241, 248, 262, 270, 275, 280, 296, 306, 323, 355, 360, 367, 408, 412, 425, 449, 461, 470, 501, 508, 552, 556, 575, 580, 619, 621, 666, 685, 748, 754, 754, 799, 820, 838, 853, 858, 860, 869, 1007, 1023, 1035, 1256, 1281, 1287, 1339, 1363, 1371], "q = (0, 0, 3/2) ≡ (0, 1, 1/2)": [73, 91, 91, 120, 120, 120, 125, 125, 133, 133, 152, 159, 161, 161, 171, 171, 190, 203, 214, 230, 230, 237, 246, 250, 250, 281, 281, 286, 286, 290, 314, 343, 343, 373, 416, 416, 419, 448, 448, 465, 503, 503, 570, 574, 574, 586, 603, 603, 669, 669, 754, 754, 766, 818, 826, 826, 842, 851, 866, 866, 1023, 1023, 1024, 1261, 1261, 1275, 1363, 1363, 1370]}, "dispersion_cm-1": {"(ζ, 0, 0)": {"ζ = 0": [0, 0, 0, 51, 99, 104, 117, 117, 118, 140, 147, 155, 158, 161, 174, 178, 202, 206, 207, 221, 221, 225, 230, 247, 259, 269, 273, 305, 305, 322, 327, 331, 373, 390, 402, 405, 429, 469, 485, 489, 499, 508, 511, 560, 572, 580, 611, 612, 684, 712, 729, 758, 760, 780, 795, 834, 853, 862, 867, 878, 991, 1031, 1039, 1267, 1274, 1308, 1324, 1343, 1386], "ζ = 3/4*": [67, 70, 86, 98, 101, 119, 122, 126, 137, 139, 147, 153, 156, 166, 171, 187, 187, 193, 210, 213, 221, 231, 243, 250, 260, 266, 266, 286, 296, 306, 327, 357, 362, 364, 408, 415, 424, 453, 456, 471, 502, 508, 550, 568, 571, 578, 611, 622, 672, 682, 748, 751, 757, 808, 809, 837, 855, 857, 865, 866, 1007, 1027, 1031, 1264, 1269, 1288, 1346, 1360, 1369], "ζ = 3/2": [66, 82, 87, 100, 110, 113, 113, 122, 136, 141, 150, 152, 163, 165, 169, 183, 192, 194, 207, 211, 226, 228, 241, 248, 262, 270, 275, 280, 296, 306, 323, 355, 360, 367, 408, 412, 425, 449, 461, 470, 501, 508, 552, 556, 575, 580, 619, 621, 666, 685, 748, 754, 754, 799, 820, 838, 853, 858, 860, 869, 1007, 1023, 1035, 1256, 1281, 1287, 1339, 1363, 1371]}, "(ζ, ζ, 0)": {"ζ = 0": [0, 0, 0, 51, 99, 104, 117, 117, 118, 140, 147, 155, 158, 161, 174, 178, 202, 206, 207, 221, 221, 225, 230, 247, 259, 269, 273, 305, 305, 322, 327, 331, 373, 390, 402, 405, 429, 469, 485, 489, 499, 508, 511, 560, 572, 580, 611, 612, 684, 712, 729, 758, 760, 780, 795, 834, 853, 862, 867, 878, 991, 1031, 1039, 1267, 1274, 1308, 1324, 1343, 1386], "ζ = 1/3*": [54, 71, 82, 101, 105, 111, 120, 124, 132, 137, 143, 149, 154, 168, 174, 187, 193, 195, 202, 212, 220, 232, 242, 248, 261, 271, 273, 283, 302, 308, 326, 354, 362, 368, 405, 412, 425, 454, 468, 471, 500, 509, 539, 559, 575, 580, 616, 623, 671, 691, 742, 753, 757, 798, 807, 841, 852, 859, 866, 868, 1000, 1027, 1036, 1260, 1277, 1293, 1335, 1357, 1376], "ζ = 1/2": [66, 82, 87, 100, 110, 113, 113, 122, 136, 141, 150, 152, 163, 165, 169, 183, 192, 194, 207, 211, 226, 228, 241, 248, 262, 270, 275, 280, 296, 306, 323, 355, 360, 367, 408, 412, 425, 449, 461, 470, 501, 508, 552, 556, 575, 580, 619, 621, 666, 685, 748, 754, 754, 799, 820, 838, 853, 858, 860, 869, 1007, 1023, 1035, 1256, 1281, 1287, 1339, 1363, 1371]}, "(0, 0, ζ)": {"ζ = 0": [0, 0, 0, 51, 99, 99, 117, 117, 123, 140, 140, 155, 155, 161, 178, 185, 206, 206, 211, 221, 221, 225, 231, 247, 247, 269, 269, 305, 305, 322, 322, 353, 373, 397, 402, 402, 444, 469, 485, 485, 499, 499, 508, 565, 572, 572, 611, 611, 684, 684, 730, 758, 758, 780, 780, 835, 862, 862, 867, 948, 992, 1031, 1031, 1267, 1267, 1278, 1308, 1343, 1343], "ζ = 3/4*": [61, 81, 81, 93, 93, 114, 117, 117, 140, 140, 153, 158, 161, 163, 163, 187, 187, 188, 213, 214, 214, 236, 241, 244, 244, 261, 261, 294, 294, 324, 351, 353, 353, 360, 416, 416, 429, 459, 459, 476, 504, 504, 545, 567, 567, 570, 617, 617, 680, 680, 745, 750, 750, 805, 805, 828, 858, 862, 862, 893, 1006, 1028, 1028, 1267, 1267, 1293, 1330, 1357, 1357], "ζ = 3/2": [73, 91, 91, 120, 120, 120, 125, 125, 133, 133, 152, 159, 161, 161, 171, 171, 190, 203, 214, 230, 230, 237, 246, 250, 250, 281, 281, 286, 286, 290, 314, 343, 343, 373, 416, 416, 419, 448, 448, 465, 503, 503, 570, 574, 574, 586, 603, 603, 669, 669, 754, 754, 766, 818, 826, 826, 842, 851, 866, 866, 1023, 1023, 1024, 1261, 1261, 1275, 1363, 1363, 1370]}}, "density_of_states": {"bin_width_cm-1": 100, "percent_of_modes": [6, 20, 16, 8, 9, 8, 6, 6, 9, 1, 4, 0, 4, 4]}, "mean_frequency_cm-1": 499, "mean_frequency_by_element_cm-1": {"Li": 414, "Sr": 131, "Be": 704, "B": 919, "O": 519, "F": 286}, "debye_temperature_of_the_mean_frequency_K": 958, "widest_gap_cm-1": 217, "branch_groups": [{"branches": 40, "range_cm-1": [0, 489], "kinetic_energy_percent": {"O": 38, "F": 28, "Sr": 22}}, {"branches": 6, "range_cm-1": [498, 586], "kinetic_energy_percent": {"O": 30, "Be": 27, "Li": 26, "F": 12}}, {"branches": 2, "range_cm-1": [603, 632], "kinetic_energy_percent": {"O": 74, "F": 11}}, {"branches": 2, "range_cm-1": [666, 712], "kinetic_energy_percent": {"O": 63, "Be": 31}}, {"branches": 3, "range_cm-1": [729, 766], "kinetic_energy_percent": {"B": 59, "O": 22, "Be": 19}}, {"branches": 7, "range_cm-1": [780, 948], "kinetic_energy_percent": {"Be": 55, "O": 37}}, {"branches": 3, "range_cm-1": [991, 1039], "kinetic_energy_percent": {"O": 76, "Be": 23}}, {"branches": 6, "range_cm-1": [1256, 1386], "kinetic_energy_percent": {"B": 72, "O": 27}}], "zero_point_energy_meV_per_atom": 92.9, "vibrational_free_energy_meV_per_atom": {"50 K": 93, "100 K": 91, "200 K": 83, "298 K": 69, "600 K": -5, "1000 K": -155}, "vibrational_entropy_J_per_K_mol_atoms": {"50 K": 1.1, "100 K": 4.3, "200 K": 11.0, "298 K": 16.7, "600 K": 30.0, "1000 K": 41.5}, "isochoric_heat_capacity_J_per_K_mol_atoms": {"50 K": 2.6, "100 K": 6.9, "200 K": 12.6, "298 K": 16.2, "600 K": 21.4, "1000 K": 23.5}, "isochoric_specific_heat_at_298_K_J_per_g_K": 0.677, "mean_on_site_force_constant_N_per_m": {"Li": 78, "Sr": 110, "Be": 292, "B": 650, "O": 362, "F": 110}, "rms_displacement_along_one_axis_at_298_K_Å": {"Li": 0.129, "Sr": 0.092, "Be": 0.085, "B": 0.083, "O": 0.098, "F": 0.104}, "rms_displacement_along_one_axis_at_0_K_Å": {"Li": 0.086, "Sr": 0.042, "Be": 0.059, "B": 0.053, "O": 0.059, "F": 0.062}, "rms_displacement_by_axis_at_298_K_Å": {"Li": {"c": 0.135, "perpendicular to c": 0.127}, "Sr": {"c": 0.092, "perpendicular to c": 0.091}, "Be": {"c": 0.091, "perpendicular to c": 0.082}, "B": {"c": 0.087, "perpendicular to c": 0.082}, "O": {"c": 0.113, "perpendicular to c": 0.089}, "F": {"c": 0.113, "perpendicular to c": 0.099}}}, "ground_state": {"method": "r²SCAN", "program": "dft", "energy_above_hull_meV_per_atom": 50, "magnetic_order": "none"}, "notes_on_the_results": {"notes": ["For the interpolation, each force constant, apart from the dipoles' part, which is summed by Ewald's method, is shared among its pair's periodic images, with weights that fall as the seventh power of their distance, and the shares are then adjusted to meet Born and Huang's conditions of rotational invariance and zero stress. That leaves the modes at the superlattice's own wavevectors as they were calculated.", "The zone's boundary is listed only where a wave doubles the cell. The softest mode there has 44% of its kinetic energy on Sr and 35% on O, and moves the atoms mostly perpendicular to c. O moves furthest.", "The dispersion's lines are in the reciprocal axes of the conventional cell, and run from Γ up to the wave that doubles the primitive cell. A point with * is interpolated, which is least sure for the lowest branches, and can make a real mode imaginary, or an imaginary one real. At ζ = 0 the longitudinal modes have their shift for that direction."]}, "run_times": {"this_property": ["r²SCAN single point (23 atoms, 4×4×4 k-mesh): 20 s on 4 vCPUs (AMD EPYC).", "r²SCAN single point, 122 runs: from 8 s (23 atoms, 4×4×4 k-mesh) to 29 s (46 atoms, 32 k-points) on 16 vCPUs, summing to 35 min.", "r²SCAN DFPT permittivity and Born charges with their ground state (23 atoms, 54 k-points, further k-points of its own for the field's response): 14 s on 16 vCPUs (AMD EPYC).", "phonopy, phonon spectrum and thermal properties from given force constants (23 atoms): 5 s on 4 vCPUs (AMD EPYC).", "phonopy, phonon spectrum and thermal properties from given force constants (23 atoms): 34 s on 1 vCPU (Intel Xeon).", "phonopy, phonon density of states from given force constants (23 atoms): 9 s on 1 vCPU (Intel Xeon).", "phonopy, phonon dispersion from given force constants (23 atoms): 1 s on 1 vCPU (Intel Xeon).", "Together these used 9.5 vCPU-hours."]}}